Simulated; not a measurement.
{"formula": "YMnCoC2", "space_group": "I-4m2", "property": "optical response and colour of a metal", "method": {"name": "r²SCAN", "program": "dft", "known_error": "In our tests on 21 metals, its reflectance near 633 nm missed the measured one by 4 percentage points in the median, but by 19 to 28 in copper, TiN and AuAl₂, and in an earlier test by 38 in VN."}, "notes": ["The spectrum is that of independent particles, without local fields or spin–orbit coupling. The free electrons' damping isn't calculated, but taken as 0.1 eV. The transitions between bands are smeared by 0.1 eV, and their lifetimes, which would smooth peaks and dips, are left out.", "A reflectance is a flat surface's at normal incidence, and the colour is that of its mirror reflection in daylight. They and ε are means over polarisations. The film is free-standing and has that mean ε, and the sunlight is AM1.5G. The sphere is far smaller than the wavelength, and a value for a range is a mean over photon energy.", "These are the figures of the magnetic order that is given, and can change much with that order. The plasma energy and colour can be far off if the moments are false.", "The lowest plasmon is taken as the first energy at which ε₁ rises through zero with an ε₂ under 2, or under 5 if that zero is sharp. The strongest peak of energy loss can lie far higher. Over 8 eV ε₁ often grazes zero, so the plasmon can be many eV wide, and another zero could have counted. Its energy hasn't been tested against measurement.", "The remaining notes are on the crystal's structure and ground state.", "r²SCAN puts the magnetic metals Cr, Fe and Co too low in energy beside many of their compounds, so one that has been made can seem unstable, most of all where that element is among its competing phases.", "r²SCAN can give a metal moments that are too large, or that the real one lacks, and can choose the wrong order."], "structure": {"cell": {"a": 3.431, "c": 9.714}, "sites": [["Y", "2a", 0, 0, 0], ["Mn", "2c", 0, 0.5, 0.25], ["Co", "2d", 0, 0.5, 0.75], ["C", "4e", 0, 0, 0.3426]], "relaxed_in": "r²SCAN", "starting_structure": "a guess, made by putting other elements into a known structure and scaling its cell"}, "values": {"unscreened_plasma_energy_of_free_electrons_eV": 2.8, "least_unscreened_plasma_energy_over_polarisations_eV": 2.53, "polarisation_of_plasmon_and_onset": "across c", "lowest_plasmon_eV": 12.77, "interband_onset_eV": null, "reflectance_percent": {"450 nm": 41, "550 nm": 50, "633 nm": 52, "650 nm": 52}, "permittivity_at_633_nm": {"ε1": 1.1, "ε2": 17}, "interband_ε2": {"0.5 eV": 63, "0.75 eV": 47, "1 eV": 28, "1.25 eV": 23, "1.5 eV": 20, "2 eV": 16, "3 eV": 11, "5 eV": 9.2}, "colour_CIELAB": {"L*": 76, "a*": -2, "b*": 8, "C*": 9}, "sunlight_absorbed_by_an_opaque_piece_percent": 47, "daylight_through_a_10_nm_film_percent": 29, "width_of_hyperbolic_range_eV": 0.0, "absorption_of_a_small_sphere_in_water_um2_per_um3": {"400 to 700 nm": 19, "700 to 1350 nm": 6.0}, "mean_interband_ε2_from_800_to_2500_nm": 34}, "ground_state": {"method": "r²SCAN", "program": "dft", "energy_above_hull_meV_per_atom": 202, "magnetic_order": "antiferromagnetic"}, "notes_on_the_results": {"notes": ["The free electrons' plasma energy is 2.80 eV (2.9 across c and 2.5 along c). The plasmon is given for light polarised across c, where the crystal conducts best. That polarisation's ε₁ first rises through zero at 1.15 eV, but with an ε₂ of 21 that is too damped to count as a plasmon. The lowest zero that is sharp, or has little loss, is the plasmon at 12.77 eV.", "Up to 8 eV, the mean ε₂ of the transitions between bands has a local peak of 10 at 5.4 eV. For light polarised across c, the ε₂ of the transitions between bands is already over 1 at 0.3 eV, the lowest energy that is looked at, so no onset is given. A clear window, in which it stays under 1 just above the plasmon, is looked for only where the plasmon lies under 5 eV.", "At 633 nm, by axis, ε is 3.7 + 20i across c and −4.3 + 11i along c. Depending on the polarisation, it reflects 51% across c and 54% along c, a contrast of 3 points.", "Between 0.5 and 5 eV, a small sphere of it in water absorbs with its most prominent peak at 3.40 eV, where its cross-section for each volume is 33 μm² per μm³ and ε is −0.53 + 9.5i for the polarisation that absorbs most. The sphere's plasmon needs ε₁ near −3.5 and a small ε₂.", "From 1.16 eV to 2.33 eV, ε₁ is negative for one polarisation and positive for another, and that is the widest of several such stretches. But to count as hyperbolic it has to be larger in size than ε₂ in both, and no such range is 0.05 eV wide. Within that stretch it comes nearest at 1.56 eV, where ε is 6.9 + 20i across c and −8.7 + 19i along c."]}, "run_times": {"this_property": ["r²SCAN single point with independent-particle optics (10 atoms, 800 k-points, 400-point k-mesh for the optics, 121 bands, k·p interpolation between the k-points, spin-polarised): 3.4 min on 4 vCPUs (AMD EPYC)."]}}